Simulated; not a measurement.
{"formula": "HfZrTi", "space_group": "P-6m2", "property": "plasma frequency and Fermi velocity", "method": {"name": "r²SCAN", "program": "The DFT code and BoltzTraP2 26.3.1", "known_error": "In our tests on 28 metals, its plasma frequencies missed the measured ones by 13% in the median and were mostly too high, most of all in the magnets Fe and FeSn, at 1.7 and 2.6 times the measured."}, "notes": ["BoltzTraP2 interpolated the bands from 264 irreducible k-points. The sums over the Fermi surface are at 300 K, without spin–orbit coupling. The plasma frequency is Drude's, unscreened. All electrons are taken to have one mean free path λ, which isn't calculated. Correlations that make electrons heavier are left out.", "These are the figures of the magnetic order that is given, and can change much with that order."], "caution": "The crystal's structure or ground state is in some doubt; see the notes after the results.", "structure": {"cell": {"a": 4.864, "c": 3.057}, "sites": [["Hf", "1a", 0, 0, 0], ["Zr", "1d", "1/3", "2/3", 0.5], ["Ti", "1f", "2/3", "1/3", 0.5]], "relaxed_in": "r²SCAN", "starting_structure": "a calculated one from the Open Quantum Materials Database"}, "values": {"plasma_frequency_eV": 3.09, "rms_fermi_velocity_1e5_m_per_s": 2.97, "resistivity_times_mean_free_path_1e-16_ohm_m2": 16.7, "lowest_plasma_frequency_eV": 3.09, "highest_plasma_frequency_eV": 3.11, "resistivity_times_mean_free_path_along_best_axis_1e-16_ohm_m2": 16.4, "resistivity_times_mean_free_path_along_worst_axis_1e-16_ohm_m2": 17.3, "spin_polarisation_of_current_percent": 1}, "ground_state": {"method": "r²SCAN", "program": "dft", "energy_above_hull_meV_per_atom": 47, "magnetic_order": "ferromagnetic", "kind_of_order_is_decided_in_this_method": false}, "notes_on_the_results": {"notes": ["The plasma frequency is 3.09 eV in the ab plane and 3.11 along c, with a root mean square of 3.09.", "The resistivity times λ is 16.4 × 10⁻¹⁶ Ω m² in the ab plane and 17.3 along c, with a harmonic mean of 16.7.", "The mean plasma frequency is 2.20 eV for the majority spin and 2.18 eV for the minority spin, which add in squares. In these sums the two spins have 0.45 and 0.41 states per eV and atom, with root-mean-square velocities of 2.92 and 3.03 × 10⁵ m/s. With one relaxation time, the current's spin polarisation is 1%, in favour of the majority spin.", "The remaining notes are on the crystal's structure and ground state.", "Another structure of this formula, one from OQMD in space group P6_3/mmc, lies 31 meV per atom below the crystal.", "The magnetic order is undecided, since the lowest states are too close to rank with confidence. DFT often gives a metal weak moments that the real one lacks, so this one's may not be real."]}, "run_times": {"this_property": ["r²SCAN single point with band energies, 2 runs (3 atoms, 4,312 k-points, spin-polarised): 65 s (bands at 112 k-points) and 71 s (bands at 264 k-points) on 4 vCPUs (Intel Xeon).", "r²SCAN single point with band energies (3 atoms, 4,312 k-points, bands at 320 k-points, spin-polarised): 17 s on 16 vCPUs (AMD EPYC).", "BoltzTraP2, band interpolation and Boltzmann transport, 2 runs (3 atoms, 10 bands): 7 s (112 irreducible k-points) and 7 s (264 irreducible k-points) on 4 vCPUs (AMD EPYC).", "Together these used 15 vCPU-minutes."]}}